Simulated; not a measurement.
{"formula": "ScNi3CuB", "space_group": "P6/mmm", "property": "relaxed structure and formation energy", "method": {"name": "r²SCAN", "program": "dft", "known_error": "On alloys and other crystals with few anions or none in our tests, it missed measured formation enthalpies by 0.05 eV per atom and volumes by 1.5% on average. Its competing phases and elements may have used any of our builds. Put on one zero, their energies agreed within 0.13 meV per atom in nine of ten, but about one magnetic run in fifty ended in another state."}, "notes": ["A learned potential took the relaxation's first steps, and DFT finished it. No distortion of lower symmetry was looked for, except any that an order of spins or orbitals brings, so the crystal may be unstable against one.", "The hull is built from a list of measured and predicted phases of these elements, in the same method. Most of those were relaxed by a learned potential and then loosely by DFT, which in a few left the potential's cell as it was.", "In our tests the cohesive energies of 22 transition metals missed by 0.4 eV per atom on average, and a compound carries its elements' errors in proportion.", "The states at the Fermi level are averaged over about 0.1 eV.", "A label such as Sc1 counts that element's sites, in the structure's order.", "Our list of phases has no other structure of this formula, so none was compared."], "structure": {"cell": {"a": 4.879, "c": 6.798}, "sites": [["Sc", "1a", 0, 0, 0], ["Sc", "1b", 0, 0, 0.5], ["Ni", "6i", 0.5, 0, 0.2946], ["Cu", "2c", "1/3", "2/3", 0], ["B", "2d", "1/3", "2/3", 0.5]], "relaxed_in": "r²SCAN", "before_relaxation": {"source": "a calculated one, made by putting other elements into a structure from the Materials Project or the Crystallography Open Database and relaxing it with the learned potential PET-OMat", "space_group": "P6/mmm", "cell": {"a": 4.892, "c": 6.89}, "sites": [["Sc", "1a", 0, 0, 0], ["Sc", "1b", 0, 0, 0.5], ["Ni", "6i", 0.5, 0, 0.2935], ["Cu", "2c", "1/3", "2/3", 0], ["B", "2d", "1/3", "2/3", 0.5]]}}, "values": {"formation_energy_eV_per_atom": -0.44, "energy_above_hull_meV_per_atom": 0, "cohesive_energy_eV_per_atom": 5.12, "band_gap_eV": 0.0, "states_at_fermi_level_per_eV_per_atom": 0.47, "unenhanced_sommerfeld_coefficient_mJ_per_K2_per_mol_of_atoms": 1.1, "density_g_per_cm3": 7.0, "volume_Å3_per_atom": 11.68, "magnetic_order": "none", "dimensions_of_bonding": 3, "is_polar": false, "nearest_neighbours_Å": {"Ni–B": 1.98, "Ni–Cu": 2.45, "Sc–Ni": 2.81, "Sc–Cu": 2.82}, "neighbours": {"Sc1": "6 Cu at 2.82 Å, 12 Ni at 3.16 Å and 2 Sc at 3.40 Å", "Sc2": "12 Ni at 2.81 Å, 6 B at 2.82 Å and 2 Sc at 3.40 Å", "Ni": "2 B at 1.98 Å (91° apart), 4 Ni at 2.44 Å, 2 Cu at 2.45 Å and 4 Sc (2 at 2.81 and 2 at 3.16 Å) [1 more Ni at 2.79 Å]", "Cu": "6 Ni at 2.45 Å, 3 Cu at 2.82 Å and 3 Sc at 2.82 Å", "B": "6 Ni at 1.98 Å and 3 Sc at 2.82 Å"}, "lowest_mixture_of_other_formulas": [{"formula": "Sc3Ni7B2", "space_group": "P6_3/mmc", "share_of_atoms": 0.5, "formation_energy_eV_per_atom": -0.551, "structure_is_by_analogy": true}, {"formula": "Sc3Ni20B6", "space_group": "Fm-3m", "share_of_atoms": 0.302, "formation_energy_eV_per_atom": -0.429, "structure_is_from": "the Materials Project"}, {"formula": "Cu", "share_of_atoms": 0.167}, {"formula": "ScB2", "space_group": "P6/mmm", "share_of_atoms": 0.031, "formation_energy_eV_per_atom": -0.903, "structure_is_from": "the Materials Project"}], "energy_above_that_mixture_meV_per_atom": -7}, "notes_on_the_results": {"notes": ["The formation energy is relative to hcp Sc (ferromagnetic in r²SCAN, unlike the real metal; the moments lower that metal by about 40 meV per Sc atom), ferromagnetic fcc Ni, fcc Cu and α-rhombohedral B.", "No lower state came from starting with parallel spins."]}, "run_times": {"relaxation_and_ground_state": ["The learned potential PET-OMat, first guess at the structure, which DFT may not use (12 atoms): 14 s on 4 vCPUs (AMD EPYC).", "r²SCAN single point, 5 runs (12 atoms): from 10 s (245 k-points, light settings) to 23 s (800 k-points) on 4 vCPUs, summing to 83 s.", "r²SCAN relaxation, 2 runs (12 atoms, 5 steps): 9 s (384 k-points) and 14 s (800 k-points) on 16 vCPUs (AMD EPYC).", "r²SCAN single point with band energies (12 atoms, 384 k-points, bands at 152 k-points): 8 s on 16 vCPUs (AMD EPYC).", "Together these used 15 vCPU-minutes."]}}